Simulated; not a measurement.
{"material": "amorphous Ti₅₄Nb₄₀Hf₆ oxide", "family": "amorphous high-κ oxides", "design": {"base": "Ti", "second": "Nb", "second_percent": 40, "third": "Hf", "third_percent": 6, "fourth": null, "fourth_percent": 0, "nitrogen": 0}, "nominal_atomic_percent": {"Hf": 1.88, "Nb": 12.5, "O": 68.75, "Ti": 16.88}, "method": "One cell of this glass, which learned potentials quenched from the melt and DFT then relaxed. One cell's values scatter about the glass's. Springs kept the hot anions from pairing. So fast a quench leaves more disorder than a real glass has, and the composition may really crystallise or unmix. VASP then calculated the cells in r²SCAN+rVV10 at one k-point, without spin. A learned potential proposes how the ions follow a strain or a field, and directions in which it slides are pinned. That can leave one cell's modulus a fifth too high. The moduli are Voigt's averages, an upper bound. Neighbours are counted within 1.32 times the cation's usual distance to its three nearest anions, and their means are over the cations. The mean bond length averages each kind of bond's median. The formation energy is from the elements' crystals and molecules, with no correction. The electrons' responses are plain r²SCAN's. The spectrum is of independent electrons on a finer mesh, with the empty bands raised by HSE06's shift. Tauc's line is fitted where α is 30,000 to 200,000 per cm, and no gap is given where it ends well below the cells' lowest transitions. The index is at 633 nm, from ε∞ in a finite field, with that spectrum's dispersion.", "check_against_measurements": {"summary": "Against measurements on dense films and bulk glasses of oxides and oxynitrides, this method's mean error, and its root-mean-square error in a change, were: density 1% low and 5% (45 cases); Young's modulus 18% low and 21% (29 cases); index 1% high and 3% (34 cases); dielectric constant κ 3% low and 37% (76 cases); Tauc gap 13% low and 23% (31 cases, and 1 with no value). Over amorphous materials of all sorts, they were 1% high and 2% for 50 bond lengths, and 1% high and 13% for 53 coordination numbers. No formation energy or thermal conductivity was compared.", "properties": {"density": {"bar": "met", "least_change_taken_as_resolved": "12%"}, "Young's modulus": {"bar": "missed, with an error in a change of 21% (23% among films), against a bar of 11% and 64% for predicting no change", "least_change_taken_as_resolved": "26%"}, "refractive index": {"bar": "missed, with an error in a change of 4.1% among films, against a bar of 3.5% and 19% for predicting no change", "least_change_taken_as_resolved": "7%"}, "dielectric constant κ": {"bar": "missed, with an error in a change of 37% (45% among films), against a bar of 15% and 90% for predicting no change", "least_change_taken_as_resolved": "57%"}, "Tauc gap": {"bar": "missed, with an error in a change of 23%, against a bar of 9% and 39% for predicting no change", "least_change_taken_as_resolved": "26%"}, "mean bond length": {"bar": "missed, with an error in a change of 2.7% among films, against a bar of 2% and 22% for predicting no change", "least_change_taken_as_resolved": "4%"}, "mean coordination number": {"bar": "missed, with an error in a change of 13% (15% among films), against a bar of 10% and 69% for predicting no change", "least_change_taken_as_resolved": "17%"}}}, "atoms_in_the_cell": {"Hf": 2, "Nb": 12, "O": 66, "Ti": 16}, "density_g_per_cm3": 4.489, "youngs_modulus_gpa": 96.807, "mean_coordination": 5.567, "mean_bond_length_angstrom": 1.95, "formation_energy_ev_per_atom": -3.113, "static_dielectric_constant": 24.708, "refractive_index": 2.29, "tauc_gap_ev": 4.069, "bulk_modulus_gpa": 76.13, "shear_modulus_gpa": 37.578, "electronic_dielectric_constant": 4.96, "hse06_gap_between_levels_at_gamma_ev": 4.009, "failures": [], "structure_from_the_learned_potential": {"cubic_cell_side_angstrom": 10.784, "positions_angstrom": {"Hf": [[10.633, 8.931, 10.048], [5.541, 6.276, 0.131]], "Nb": [[0.176, 5.7, 10.097], [6.801, 4.926, 4.648], [1.651, 8.144, 3.913], [5.678, 10.071, 8.292], [8.44, 1.286, 8.688], [6.091, 8.172, 4.795], [3.822, 5.139, 3.39], [7.767, 4.469, 9.201], [7.199, 3.068, 1.375], [4.325, 1.201, 0.496], [9.344, 6.643, 5.082], [1.757, 5.021, 6.974]], "O": [[4.477, 8.625, 5.471], [8.773, 4.937, 4.772], [0.043, 0.814, 1.675], [6.824, 4.685, 0.338], [1.229, 10.202, 0.129], [8.562, 2.092, 2.169], [8.557, 8.673, 9.685], [6.689, 8.598, 7.773], [7.008, 6.446, 9.443], [5.595, 8.681, 3.063], [9.332, 7.949, 6.589], [7.126, 4.251, 2.877], [4.91, 3.728, 4.184], [8.417, 5.566, 7.78], [10.653, 3.35, 3.709], [8.648, 3.05, 8.142], [9.512, 0.544, 4.42], [8.446, 7.565, 3.485], [2.433, 1.542, 1.046], [9.69, 0.819, 7.126], [0.633, 4.73, 8.593], [3.542, 10.364, 1.42], [4.541, 5.304, 1.729], [5.878, 10.526, 0.852], [7.777, 2.503, 10.343], [2.491, 3.773, 2.708], [3.948, 7.719, 0.621], [6.45, 8.081, 0.616], [2.852, 6.83, 3.405], [5.304, 6.214, 4.249], [0.591, 2.975, 0.192], [7.26, 9.589, 5.208], [7.249, 6.728, 5.586], [4.175, 1.1, 4.571], [0.487, 9.341, 8.169], [1.406, 1.336, 3.627], [0.126, 6.009, 6.133], [2.034, 0.217, 6.275], [10.186, 7.313, 0.767], [0.604, 9.199, 2.58], [5.525, 2.219, 1.558], [1.325, 8.438, 5.671], [2.116, 6.785, 7.594], [3.135, 4.205, 7.902], [7.198, 0.693, 7.342], [2.693, 9.772, 3.711], [6.577, 3.808, 6.016], [4.243, 9.113, 9.102], [4.603, 2.327, 6.985], [0.003, 7.071, 3.706], [1.062, 2.854, 6.234], [9.323, 4.898, 10.398], [2.43, 4.695, 5.112], [5.946, 3.911, 8.766], [7.127, 10.755, 9.58], [1.636, 5.288, 0.474], [9.796, 0.411, 9.839], [10.192, 7.11, 8.834], [8.887, 9.571, 1.404], [1.463, 7.566, 10.072], [3.696, 3.135, 10.531], [4.771, 10.61, 6.828], [4.227, 6.183, 9.45], [1.298, 1.459, 8.8], [6.968, 1.505, 4.84], [4.686, 1.099, 9.45]], "Ti": [[9.752, 8.137, 2.292], [4.91, 9.064, 1.472], [0.412, 7.816, 7.233], [8.141, 7.366, 8.27], [2.184, 3.58, 0.805], [1.733, 0.027, 2.208], [10.084, 1.648, 3.123], [7.533, 9.539, 0.221], [0.601, 1.158, 10.516], [8.104, 0.393, 5.615], [0.781, 1.229, 7.108], [5.379, 2.317, 5.368], [1.478, 3.087, 4.329], [4.402, 3.055, 8.624], [3.514, 10.465, 5.406], [3.219, 7.636, 9.614]]}}, "structure_relaxed_by_dft": {"cubic_cell_side_angstrom": 10.681, "positions_angstrom": {"Hf": [[10.524, 8.858, 10.001], [5.442, 6.215, 0.103]], "Nb": [[0.172, 5.643, 10.05], [6.724, 4.8, 4.696], [1.609, 8.032, 3.87], [5.601, 10.043, 8.141], [8.373, 1.319, 8.617], [6.023, 8.057, 4.797], [3.806, 5.063, 3.404], [7.715, 4.443, 9.093], [7.116, 3.074, 1.387], [4.295, 1.195, 0.484], [9.229, 6.55, 5.09], [1.734, 4.959, 6.925]], "O": [[4.393, 8.53, 5.456], [8.696, 4.831, 4.788], [0.028, 0.822, 1.645], [6.729, 4.643, 0.314], [1.251, 10.127, 0.151], [8.486, 2.095, 2.148], [8.476, 8.595, 9.562], [6.606, 8.547, 7.638], [6.895, 6.381, 9.288], [5.505, 8.532, 3.057], [9.261, 7.94, 6.529], [7.064, 4.253, 2.869], [4.914, 3.634, 4.173], [8.402, 5.537, 7.668], [10.556, 3.338, 3.717], [8.692, 3.064, 8.059], [9.467, 0.476, 4.362], [8.28, 7.457, 3.5], [2.414, 1.552, 1.047], [9.619, 0.784, 7.047], [0.627, 4.671, 8.545], [3.511, 10.273, 1.397], [4.49, 5.249, 1.719], [5.813, 10.423, 0.816], [7.688, 2.451, 10.222], [2.472, 3.715, 2.716], [3.912, 7.681, 0.523], [6.423, 7.976, 0.621], [2.816, 6.741, 3.349], [5.232, 6.116, 4.32], [0.581, 3.002, 0.209], [7.196, 9.475, 5.156], [7.179, 6.616, 5.634], [4.094, 1.094, 4.381], [0.538, 9.304, 8.143], [1.377, 1.308, 3.615], [0.152, 5.971, 6.104], [2.052, 0.228, 6.223], [10.032, 7.208, 0.774], [0.566, 9.073, 2.534], [5.448, 2.2, 1.588], [1.33, 8.392, 5.627], [2.125, 6.768, 7.593], [3.113, 4.234, 7.874], [7.123, 0.811, 7.241], [2.654, 9.654, 3.634], [6.536, 3.648, 6.04], [4.145, 9.043, 8.845], [4.367, 2.347, 6.861], [10.638, 6.972, 3.684], [1.06, 2.872, 6.232], [9.199, 4.838, 10.343], [2.455, 4.654, 5.092], [5.923, 3.809, 8.632], [7.044, 10.628, 9.423], [1.642, 5.284, 0.546], [9.71, 0.403, 9.751], [10.121, 7.05, 8.765], [8.818, 9.49, 1.371], [1.442, 7.493, 10.033], [3.691, 3.125, 10.425], [4.872, 10.658, 6.575], [4.158, 6.094, 9.297], [1.346, 1.49, 8.729], [6.926, 1.437, 4.697], [4.634, 1.073, 9.31]], "Ti": [[9.58, 8.029, 2.294], [4.842, 8.941, 1.457], [0.427, 7.798, 7.19], [8.045, 7.321, 8.154], [2.197, 3.581, 0.823], [1.706, 10.676, 2.156], [9.996, 1.641, 3.108], [7.441, 9.457, 0.206], [0.609, 1.189, 10.426], [8.051, 0.377, 5.551], [0.789, 1.215, 7.062], [5.311, 2.161, 5.339], [1.484, 3.029, 4.317], [4.35, 3.014, 8.529], [3.491, 10.36, 5.294], [3.127, 7.538, 9.331]]}}, "run_times": ["melt and quench on the learned potential PET-MAD-S 1.6, 6 runs (96 to 103 atoms): 3,403 to 3,960 s each on 4 vCPUs (Intel Xeon).", "r²SCAN+rVV10 relaxation in VASP, 6 runs (96 to 103 atoms): 485 to 1,442 s each on 16 vCPUs (AMD EPYC).", "r²SCAN response to a field in VASP, 4 runs (96 to 103 atoms): 1,261 to 1,873 s each on 16 vCPUs (AMD EPYC, Intel Xeon).", "r²SCAN+rVV10 force constants in VASP, 4 runs (96 to 103 atoms): 577 to 1,948 s each on 16 vCPUs (AMD EPYC, Intel Xeon).", "r²SCAN+rVV10 elastic constants in VASP, with no result, 2 runs: 1,103 to 1,475 s each on 16 vCPUs (AMD EPYC).", "HSE06 levels in VASP, 4 runs (96 to 103 atoms): 173 to 330 s each on 16 vCPUs (AMD EPYC, Intel Xeon).", "r²SCAN optical spectrum in VASP, 4 runs (96 to 103 atoms): 682 to 1,470 s each on 16 vCPUs (AMD EPYC, Intel Xeon).", "r²SCAN+rVV10 elastic constants in VASP, 4 runs (96 to 103 atoms): 1,198 to 2,213 s each on 16 vCPUs (AMD EPYC, Intel Xeon)."]}